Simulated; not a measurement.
{"formula": "Na2LiGaSb2", "space_group": "Ibam", "property": "relaxed structure and formation energy", "method": {"name": "r²SCAN+rVV10", "program": "dft"}, "notes": ["A learned potential took the relaxation's first steps, and DFT finished it. No distortion of lower symmetry was looked for, except any that an order of spins or orbitals brings, so the crystal may be unstable against one.", "The values with spin–orbit coupling rest on a further run, with no atom moved. All the others leave it out.", "The hull is built from a list of measured and predicted phases of these elements, in the same method. Most of those were relaxed by a learned potential and then loosely by DFT, which in a few left the potential's cell as it was.", "The formation energy is relative to bcc Na, bcc Li, α-Ga and rhombohedral Sb."], "caution": "Some of these results are doubtful; see the notes after them.", "structure": {"cell": {"a": 6.124, "b": 14.713, "c": 6.648}, "sites": [["Na", "8j", 0.2376, 0.1732, 0], ["Li", "4a", 0, 0, 0.25], ["Ga", "4b", 0.5, 0, 0.25], ["Sb", "8j", 0.2328, 0.3899, 0]], "relaxed_in": "r²SCAN+rVV10", "before_relaxation": {"source": "a calculated one from the Alexandria database", "space_group": "Ibam", "cell": {"a": 6.148, "b": 14.987, "c": 6.772}, "sites": [["Na", "8j", 0.2373, 0.174, 0], ["Li", "4a", 0, 0, 0.25], ["Ga", "4b", 0.5, 0, 0.25], ["Sb", "8j", 0.2332, 0.39, 0]]}}, "values": {"formation_energy_eV_per_atom": -0.527, "energy_above_hull_meV_per_atom": 24, "cohesive_energy_eV_per_atom": 2.61, "band_gap_eV": 0.0, "states_at_fermi_level_per_eV_per_atom": 0.02, "unenhanced_sommerfeld_coefficient_mJ_per_K2_per_mol_of_atoms": 0.05, "density_g_per_cm3": 4.06, "volume_Å3_per_atom": 24.96, "magnetic_order": "none", "formation_energy_with_spin_orbit_eV_per_atom": -0.527, "band_gap_with_spin_orbit_eV": 0.0, "states_at_fermi_level_with_spin_orbit_per_eV_per_atom": 0.04, "dimensions_of_bonding": 3, "is_polar": false, "nearest_neighbours_Å": {"Ga–Sb": 2.72, "Li–Sb": 2.84, "Na–Sb": 3.17}, "neighbours": {"Na": "5 Sb at 3.17 to 3.46 Å, 2 Li at 3.37 Å, 2 Ga at 3.44 Å and 4 Na (2 at 3.81 and 2 at 4.02 Å)", "Li": "4 Sb at 2.84 Å, 2 Ga at 3.06 Å, 2 Li at 3.32 Å and 4 Na at 3.37 Å", "Ga": "4 Sb at 2.72 Å, 2 Li at 3.06 Å, 2 Ga at 3.32 Å and 4 Na at 3.44 Å", "Sb": "2 Ga at 2.72 Å, 2 Li at 2.84 Å and 5 Na at 3.17 to 3.46 Å"}, "lowest_mixture_of_other_formulas": [{"formula": "Na7Ga2Sb5", "space_group": "P2_1/m", "share_of_atoms": 0.389, "formation_energy_eV_per_atom": -0.474, "structure_is_by_analogy": true}, {"formula": "NaLi2Sb", "space_group": "Fm-3m", "share_of_atoms": 0.333, "formation_energy_eV_per_atom": -0.693, "structure_is_from": "the Materials Project"}, {"formula": "Na2Ga3Sb3", "space_group": "Pnma", "share_of_atoms": 0.222, "formation_energy_eV_per_atom": -0.351, "structure_is_from": "the Materials Project"}, {"formula": "GaSb", "space_group": "F-43m", "share_of_atoms": 0.056, "formation_energy_eV_per_atom": -0.206, "structure_is_from": "the Materials Project"}], "energy_above_that_mixture_meV_per_atom": -22}, "notes_on_the_results": {"notes": ["The states at the Fermi level are averaged over about 0.1 eV. Its bands overlap so little that this average may be what gives it most of them, so they and the Sommerfeld coefficient are only rough.", "The crystal lies 24 meV per atom above another structure of this formula, one built by analogy with a form of Na₂LiGaAs₂, in space group Cmce. That structure has a formation energy of −0.550 eV per atom and 24.7 Å³ per atom, and is listed with 24 atoms in its primitive cell. On its own mesh of k-points, that structure's gap is 0.7 eV in r²SCAN+rVV10 (a full calculation, which looks between those k-points, may find it up to 1 eV narrower, or closed).", "No moments survive from a start with parallel spins.", "Any gap is under 0.05 eV, as the valence and conduction bands touch or nearly do.", "With spin–orbit coupling it has no gap, as the valence and conduction bands overlap by at least 0.16 eV. Without it there is none, as they touch.", "Its bands, in r²SCAN+rVV10, touch or overlap only slightly, and that functional can close a real gap."], "on_the_method": {"known_error": "On compounds with a large volume per atom in our tests, it missed measured formation enthalpies by 0.06 eV per atom and volumes by 1.7% on average. Its competing phases and elements may have used any of our builds. Put on one zero, their energies agreed within 0.13 meV per atom in nine of ten, but about one magnetic run in fifty ended in another state."}}, "run_times": {"relaxation_and_ground_state": ["The learned potential PET-MAD, first guess at the structure, which DFT may not use (12 atoms): 13 s on 4 vCPUs (AMD EPYC).", "r²SCAN+rVV10 single point, 2 runs (12 atoms): 14 s (32 k-points, spin-polarised) and 16 s (120 k-points, light settings) on 4 vCPUs (Intel Xeon).", "r²SCAN+rVV10 single point, 2 runs (12 atoms): 5 s (120 k-points, spin-polarised, light settings) and 11 s (320 k-points) on 16 vCPUs (Intel Xeon).", "r²SCAN+rVV10 relaxation (12 atoms, 128 k-points, 6 steps): 19 s on 16 vCPUs (Intel Xeon).", "r²SCAN+rVV10 single point with band energies, 2 runs (12 atoms, 147 k-points): 17 s (bands at 132 k-points) and 19 s (bands at 408 k-points) on 16 vCPUs (Intel Xeon).", "r²SCAN+rVV10 single point with band energies (12 atoms, 147 k-points, bands at 8 k-points): 15 s on 4 vCPUs (Intel Xeon).", "r²SCAN+rVV10 single point with density of states (12 atoms, 64 k-points, 512-point k-mesh for the density of states): 9 s on 16 vCPUs (Intel Xeon).", "r²SCAN+rVV10+SOC single point with density of states (12 atoms, 64 k-points, 512-point k-mesh for the density of states): 21 s on 16 vCPUs (AMD EPYC).", "r²SCAN+rVV10+SOC single point with band energies (12 atoms, 64 k-points, bands at 10 k-points): 14 s on 16 vCPUs (Intel Xeon).", "Together these used 35 vCPU-minutes."]}}